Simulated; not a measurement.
{"formula": "Ba5Ru2O10", "space_group": "P6_3/mmc", "property": "dielectric response", "method": {"name": "PBEsol+U (U = 3.5 eV on Ru) perturbation theory, at 0 K, in its magnetic order and averaged over that order's domains", "program": "dft", "known_error": "In our tests of PBEsol on magnetic insulators, nearly all with a U, the electronic permittivity was typically 17% above the measured one (17 crystals, whose mean errors ran from 5 to 40%), and the static one typically 15% off, mostly too high, and at worst by about 43% (19, many measured at room temperature), but no tested crystal had a moment on a 4d or 5d metal."}, "notes": ["The indices and the reflectance, at normal incidence, hold well below the gap and above the vibrations, and the polarisability is by Clausius and Mossotti's relation. A single permittivity is a mean over directions, and the single index and the reflectance follow from the mean electronic permittivity. The principal indices are listed lowest first, and the birefringence is their spread.", "Tensors have x along a and y in the plane of a and b, and a Born tensor is that of the atom at its site's listed position, with a row for each direction of the field. An element's sites are numbered in the structure's order.", "The listed frequencies are harmonic, at Γ and transverse, with each degenerate set given once, and a negative one is imaginary. Stability away from Γ wasn't calculated.", "The remaining notes are on the crystal's structure and ground state.", "A real form can lie above another if it is made at high pressure or temperature. DFT can also misrank two forms, as r²SCAN puts rutile above anatase, and hcp Co above bcc.", "r²SCAN can choose the wrong magnetic order, or give one to a crystal that really has none."], "caution": "Some of these results are doubtful; see the notes after them.", "structure": {"cell": {"a": 5.968, "c": 17.892}, "sites": [["Ba", "2c", "1/3", "2/3", 0.25], ["Ba", "4e", 0, 0, 0.1355], ["Ba", "4f", "1/3", "2/3", 0.0156], ["Ru", "4f", "1/3", "2/3", 0.6733], ["O", "2a", 0, 0, 0], ["O", "6h", 0.813, 0.626, 0.25], ["O", "12k", 0.4878, 0.9756, 0.6165]], "relaxed_in": "r²SCAN", "starting_structure": "a measured one from the Crystallography Open Database"}, "values": {"static_permittivity": null, "electronic_permittivity": 5.85, "ionic_permittivity": null, "refractive_index": 2.42, "principal_refractive_indices": [2.327, 2.327, 2.591], "birefringence": 0.264, "reflectance_below_the_gap": 0.172, "electronic_polarisability_Å3_per_formula_unit": 39.6, "static_permittivity_tensor": null, "electronic_permittivity_tensor": [[5.41, 0, 0], [0, 5.41, 0], [0, 0, 6.72]], "born_charges_e": [{"site": "Ba1", "mean": 2.71, "tensor": [[3.16, 0, 0], [0, 3.16, 0], [0, 0, 1.8]]}, {"site": "Ba2", "mean": 2.78, "tensor": [[2.59, 0, 0], [0, 2.59, 0], [0, 0, 3.14]]}, {"site": "Ba3", "mean": 3.4, "tensor": [[2.75, 0, 0], [0, 2.75, 0], [0, 0, 4.69]]}, {"site": "Ru", "mean": 4.42, "tensor": [[3.9, 0, 0], [0, 3.9, 0], [0, 0, 5.48]]}, {"site": "O1", "mean": -2.82, "tensor": [[-1.99, 0, 0], [0, -1.99, 0], [0, 0, -4.48]]}, {"site": "O2", "mean": -2.19, "tensor": [[-1.28, 0, 0], [0, -2.67, 0], [0, 0, -2.62]]}, {"site": "O3", "mean": -2.42, "tensor": [[-1.41, 0, 0], [0, -3.17, 1.22], [0, 1.22, -2.68]]}], "infrared_active_frequencies_cm-1": [-112, 68, 79, 104, 106, 131, 162, 180, 304, 323, 356, 425, 488, 540, 604, 678], "permittivity_that_each_adds": null, "other_optical_frequencies_cm-1": [-114, 45, 47, 62, 69, 71, 86, 89, 95, 97, 103, 105, 106, 113, 118, 120, 123, 128, 135, 142, 156, 157, 159, 179, 210, 210, 243, 248, 249, 250, 299, 302, 302, 354, 355, 358, 361, 427, 428, 477, 488, 567, 569, 578, 589, 593, 600, 723, 727, 728], "highest_polar_longitudinal_frequency_cm-1": 723}, "ground_state": {"method": "r²SCAN", "program": "dft", "energy_above_hull_meV_per_atom": 9, "magnetic_order": "antiferromagnetic"}, "notes_on_the_results": {"notes": ["Perturbation theory here doesn't take r²SCAN with spin, so the crystal was relaxed again in PBEsol+U, with a U of 3.5 eV on Ru. These results are for that crystal, and the structure that is given is the one from which it began. The new cell is 2.8% smaller, and its gap on the k-mesh is 0.98 eV.", "The static permittivity is too unsure to count as a result. A vibration at Γ is imaginary, at 114i cm⁻¹, so in PBEsol+U the crystal would distort, unless zero-point motion or heat holds it. The ions' response holds only at a minimum. Moving the atoms along the vibration at 114i cm⁻¹ would lower the space group to Cmc2_1 or C222_1, or further, depending on how its components are combined. From the electrons and the real vibrations alone, the static permittivity would be 17.5 in the plane of a and b and 22.3 along c, with a mean of 19.1.", "The lowest optical vibration's kinetic energy is 83% O and 16% Ba, and the highest one's 93% O.", "By site, the lowest vibration's kinetic energy is 79% O1 and 16% Ba3.", "With so narrow a gap the electronic permittivity can be far off.", "The structure's symmetry forbids piezoelectricity.", "The remaining notes are on the crystal's structure and ground state.", "The crystal lies 9 meV per atom above another structure of this formula, one built by analogy with a form of Ba₅Nb₂O₁₀, in space group C222_1.", "Without a U, the gap in r²SCAN of a compound with moments on an open d shell can be several times too narrow.", "The ground state leaves out spin–orbit coupling, which is strong on Ru, and can change or remove the moments, and with them the order and any gap."]}, "run_times": {"this_property": ["PBEsol+U single point, 3 runs (68 atoms, spin-polarised): from 95 s to 2.3 min (both of those: 48 k-points) on 16 vCPUs (AMD EPYC), summing to 5.8 min.", "PBEsol+U relaxation, 2 runs (68 atoms, spin-polarised): 92 s (24 k-points, 2 steps) and 3.6 min (12 k-points, 9 steps) on 16 vCPUs (AMD EPYC).", "PBEsol+U single point with band energies, 2 runs (68 atoms, 48 k-points, spin-polarised): 1.9 min (bands at 15 k-points) and 6.3 min (bands at 45 k-points) on 16 vCPUs.", "PBEsol+U DFPT Γ-point phonons, permittivity and Born charges with their ground state (68 atoms, 30 k-points, 48-point k-mesh for the field's response in a reduced basis, spin-polarised): 4.2 h on 32 vCPUs (AMD EPYC).", "Together these used 141 vCPU-hours."]}}